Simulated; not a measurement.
{"material": "amorphous SiO₂/largely crystalline HfO₂ with an oxide layer of 50% Al and 50% Ti, at 3.6×10¹⁴ cations/cm²", "family": "thinner and thicker dipole layers between amorphous silica and largely crystalline hafnia", "design": {"dopant": "Al", "codopant": "Ti", "share": 50, "cations": 4}, "added_cations_1e14_per_cm2": {"Al": 1.81, "Ti": 1.81}, "method": "Learned potentials made this structure. NEP89 quenched the two films, and PET-MAD relaxed them, and then, with every mass set to 25 u, melted the middle of the stack at 5000 K, held it at 3200 K for 4.5 ps, cooled it to 1400 K in 9 ps and then to 100 K, and relaxed it. r²SCAN at 500 eV (PAW, Γ point, dipole correction) then relaxed it for up to 12 steps, towards 0.12 eV/Å. Atoms tagged 0 stayed where the potentials put them, and those tagged 2 moved as one body. The undoped stacks' and crystalline oxides' values were calculated beforehand in the DFT code, with the same PAW files. A threshold shift is the vacuum step of a blank, which is the same stack with a layer of HfO₂, less this stack's. The blank's layer has as many cations as this one. What HSE06 adds to the blank is taken from a blank with eight. No cell was tested for whether bonds still join the silica to the hafnia.", "check_against_measurements": "At this dose the method failed its check. With La, Al and Y, mean shifts from the blank were 0.165 V off, where predicting no shift gives 0.166, though the three came out in the measured order. From the stack with no layer, which wasn't the check's zero, they were 0.05 V off. The measured values were interpolated or scaled from other doses, and the other elements and quantities are unchecked at this one. Measured with Al alone, in other stacks: +40 mV for each 10¹⁴/cm² (Suarez-Segovia et al., IEEE Electron Device Letters), and +0.12 V for 0.56 nm of its oxide (Zheng et al., IEEE Transactions on Electron Devices, 2022). Measured with Ti alone, in other stacks: about +0.25 V for 1 nm of its oxide (Maeng et al., Applied Physics Letters 96, 082905, 2010).", "limits": "There is no silicon channel, gate metal or fixed charge, and the layer was put at the interface by hand. The potentials have no explicit long-range electrostatics. PET-MAD's energies favour large dipoles more than r²SCAN's do, so it probably exaggerates differences between layers. The slab's free faces can set its gap. The melt's height is fixed by an assumed volume for each oxide, which the added thickness mostly repeats.", "note": "This is one small glass. Its step scatters from glass to glass by 0.6 to 1.2 V, depending on the layer, so only the mean of many is a prediction. A state's shares are as the DFT code divides it among the atoms, and another division would give other shares.", "zero_of_the_shifts": "The blank only adds HfO₂ to HfO₂, which should shift nothing, yet its vacuum step lies 0.21 ± 0.05 V from that of the stack with no layer, for an unknown cause. So the zero of these shifts is unsure by about that much, and those from the blank were mostly more negative than the measured ones.", "threshold_shift_of_all_cells_V": {"mean": 0.027, "standard_error": 0.071, "cells": 127, "mean_from_the_stack_with_no_layer": 0.244}, "r2SCAN": {"vacuum_step_hafnia_less_silica_eV": -1.597, "slab_gap_eV": 3.754, "highest_filled_state_shares": {"Si": 0.03, "O": 0.94, "Hf": 0.0, "Ti": 0.02, "Al": 0.01}, "lowest_empty_state_shares": {"Si": 0.01, "O": 0.21, "Hf": 0.02, "Ti": 0.76, "Al": 0.0}, "threshold_shift_V": 0.196, "largest_force_left_eV_per_angstrom": 0.162, "dopants": {"Al": {"effective_coordination_number": 4.42, "oxygen_bond_angstrom": 1.802, "share_of_its_oxygens_on_Si": 0.56, "share_of_its_oxygens_on_Hf": 0.67}, "Ti": {"effective_coordination_number": 4.29, "oxygen_bond_angstrom": 1.891, "share_of_its_oxygens_on_Si": 0.5, "share_of_its_oxygens_on_Hf": 0.6}}, "Si_O_Si_bridges": 42, "oxygens_on_one_Si": 12, "O_O_bonds": 0}, "structure_from_the_learned_potentials": {"cell_angstrom": [10.5, 10.5, 28.0], "elements": "Si O O Si Si Si Si O O Si Si O Si O O O O O O Si O O Si O O O O Si O Si O Si O O O O O O Si O O O Si O Si O Si Si O Si O Si Si O O Si O O O O O O O Si O Si O O O O O O O O O Hf Hf Hf O O O Hf O Hf O Hf O Hf Hf Hf O O O Hf O O Hf Hf O O Hf Hf O O O Hf O O Hf O O Hf O O O O O Hf Hf O O Hf O O Hf O O Hf Hf O O O O O O O O O O O Hf O O O Ti O Al O Al O O O O Ti O", "tags": "00011000001101010111011001100101111101110100111110001101111001001010101012121222221222212211211211212121112211121121212211221222211121121121112211111111111", "positions_angstrom": [[0.76, 0.581, 6.129], [4.452, 4.374, 8.295], [8.65, 3.185, 7.018], [6.455, 2.202, 13.958], [9.958, 4.95, 10.69], [4.683, 7.5, 6.828], [5.706, 1.906, 6.221], [0.191, 9.733, 6.835], [2.17, 0.05, 5.476], [8.631, 1.666, 6.429], [6.27, 6.943, 10.883], [4.707, 6.905, 10.495], [9.533, 9.768, 7.978], [10.336, 3.076, 17.026], [4.379, 6.017, 6.215], [3.677, 4.018, 13.824], [1.183, 1.844, 7.054], [1.65, 0.276, 11.12], [3.006, 1.79, 15.083], [8.238, 0.355, 12.7], [5.341, 3.475, 5.957], [5.713, 10.144, 9.525], [4.116, 3.259, 12.403], [3.704, 10.429, 7.731], [3.813, 7.754, 8.184], [4.287, 10.09, 11.71], [2.315, 8.04, 10.406], [9.352, 4.511, 7.622], [2.787, 3.875, 6.318], [3.422, 3.357, 15.278], [4.206, 8.718, 5.838], [0.486, 6.833, 13.974], [10.246, 10.062, 9.396], [0.346, 2.374, 14.462], [8.602, 4.441, 14.079], [6.873, 0.391, 11.802], [7.197, 1.58, 5.678], [6.51, 8.474, 11.399], [3.284, 4.261, 9.445], [6.475, 6.058, 12.178], [8.646, 0.603, 7.671], [3.859, 3.967, 10.964], [1.56, 3.396, 7.265], [2.054, 3.38, 8.811], [3.408, 7.146, 9.615], [2.126, 3.8, 16.118], [1.034, 7.419, 11.206], [3.181, 0.73, 11.26], [1.401, 6.764, 12.638], [7.62, 7.162, 7.977], [9.89, 1.242, 5.436], [4.726, 0.668, 8.761], [5.821, 9.877, 11.125], [3.235, 1.9, 12.369], [8.622, 8.436, 7.974], [0.146, 10.181, 10.947], [7.133, 6.786, 9.49], [3.789, 1.364, 9.882], [5.676, 2.885, 12.709], [9.582, 4.357, 9.218], [0.354, 4.46, 6.986], [0.091, 8.689, 11.544], [4.675, 0.869, 5.501], [4.265, 4.461, 6.67], [9.558, 0.555, 11.78], [3.661, 10.243, 6.106], [2.665, 5.736, 9.462], [8.454, 5.859, 7.393], [0.31, 6.296, 10.325], [5.608, 1.663, 7.838], [0.221, 3.923, 11.797], [6.298, 7.531, 7.09], [8.383, 9.606, 13.704], [6.484, 1.633, 22.562], [10.469, 0.12, 16.874], [5.046, 1.632, 21.036], [6.098, 1.963, 17.002], [10.302, 5.127, 21.032], [6.159, 10.38, 20.75], [8.929, 5.126, 22.5], [3.633, 6.887, 20.557], [10.296, 1.631, 21.033], [7.754, 1.154, 17.635], [5.044, 8.633, 21.042], [3.631, 10.385, 20.554], [7.632, 10.38, 22.134], [8.891, 3.371, 20.549], [7.505, 4.999, 15.906], [7.634, 6.879, 22.135], [7.635, 3.376, 22.132], [5.524, 1.082, 14.759], [4.875, 0.12, 16.948], [3.673, 8.637, 22.514], [8.89, 7.031, 18.227], [7.056, 6.434, 17.46], [8.884, 6.881, 20.55], [3.479, 10.422, 18.434], [9.009, 10.262, 18.396], [1.232, 8.632, 22.561], [9.855, 5.083, 18.864], [2.382, 6.881, 22.139], [8.953, 3.194, 18.47], [6.168, 3.38, 20.741], [2.404, 1.68, 17.982], [1.063, 7.989, 14.913], [0.671, 4.987, 16.916], [0.918, 3.379, 20.741], [6.49, 5.128, 22.562], [1.157, 1.648, 16.25], [8.725, 5.405, 11.54], [4.501, 3.389, 16.529], [2.384, 3.379, 22.136], [2.089, 4.89, 18.482], [0.63, 5.294, 14.633], [0.911, 6.881, 20.748], [6.687, 8.9, 15.742], [0.909, 10.382, 20.748], [3.073, 6.794, 18.483], [2.38, 10.382, 22.138], [8.925, 8.631, 22.505], [9.389, 7.064, 13.679], [5.933, 8.109, 17.389], [3.675, 1.632, 22.511], [3.64, 3.378, 20.553], [3.553, 3.519, 18.46], [6.16, 6.882, 20.751], [1.238, 5.129, 22.561], [10.296, 8.632, 21.034], [5.051, 5.129, 21.038], [1.205, 6.858, 17.359], [7.616, 8.717, 18.517], [10.181, 8.597, 18.854], [8.881, 10.382, 20.547], [4.596, 5.158, 18.946], [9.286, 8.261, 16.456], [6.485, 8.63, 22.564], [2.306, 8.833, 18.363], [7.212, 3.684, 17.626], [1.232, 1.635, 22.563], [4.813, 8.781, 18.959], [0.954, 8.787, 16.715], [6.676, 3.171, 15.253], [3.678, 5.13, 22.506], [8.925, 1.626, 22.507], [8.158, 8.256, 14.924], [9.927, 1.527, 19.038], [8.015, 5.892, 13.042], [4.961, 1.86, 18.814], [3.989, 0.376, 15.438], [4.233, 7.099, 16.974], [9.25, 5.599, 16.576], [7.204, 6.544, 14.667], [7.946, 1.704, 13.574], [10.293, 3.821, 13.602], [2.461, 10.15, 16.071]]}, "structure_after_r2SCAN": {"cell_angstrom": [10.5, 10.5, 28.0], "elements": "Si O O Si Si Si Si O O Si Si O Si O O O O O O Si O O Si O O O O Si O Si O Si O O O O O O Si O O O Si O Si O Si Si O Si O Si Si O O Si O O O O O O O Si O Si O O O O O O O O O Hf Hf Hf O O O Hf O Hf O Hf O Hf Hf Hf O O O Hf O O Hf Hf O O Hf Hf O O O Hf O O Hf O O Hf O O O O O Hf Hf O O Hf O O Hf O O Hf Hf O O O O O O O O O O O Hf O O O Ti O Al O Al O O O O Ti O", "tags": "00011000001101010111011001100101111101110100111110001101111001001010101012121222221222212211211211212121112211121121212211221222211121121121112211111111111", "positions_angstrom": [[0.76, 0.581, 6.129], [4.452, 4.374, 8.295], [8.65, 3.185, 7.018], [6.368, 2.357, 13.802], [10.101, 4.941, 10.64], [4.683, 7.5, 6.828], [5.706, 1.906, 6.221], [0.191, 9.733, 6.835], [2.17, 0.05, 5.476], [8.631, 1.666, 6.429], [6.183, 6.978, 10.829], [4.608, 6.878, 10.495], [9.533, 9.768, 7.978], [10.196, 3.38, 16.803], [4.379, 6.017, 6.215], [3.656, 4.26, 13.673], [1.183, 1.844, 7.054], [1.645, 0.401, 11.078], [2.922, 2.101, 14.969], [8.209, 0.535, 12.562], [5.341, 3.475, 5.957], [5.636, 10.072, 9.52], [4.069, 3.407, 12.315], [3.704, 10.429, 7.731], [3.813, 7.754, 8.184], [4.25, 10.198, 11.748], [2.223, 8.107, 10.279], [9.352, 4.511, 7.622], [2.787, 3.875, 6.318], [3.32, 3.665, 15.134], [4.206, 8.718, 5.838], [0.356, 7.046, 13.772], [10.274, 10.117, 9.359], [0.252, 2.653, 14.216], [8.522, 4.594, 14.126], [6.866, 0.444, 11.651], [7.197, 1.58, 5.678], [6.341, 8.466, 11.494], [3.244, 4.319, 9.398], [6.601, 5.94, 11.933], [8.646, 0.603, 7.671], [3.821, 4.091, 10.89], [1.56, 3.396, 7.265], [2.054, 3.38, 8.811], [3.331, 7.159, 9.581], [2.017, 4.116, 15.951], [0.924, 7.56, 11.089], [3.174, 0.844, 11.245], [1.332, 6.871, 12.486], [7.62, 7.162, 7.977], [9.89, 1.242, 5.436], [4.726, 0.668, 8.761], [5.756, 9.904, 11.133], [3.206, 2.034, 12.33], [8.622, 8.436, 7.974], [0.138, 10.334, 10.903], [7.103, 6.872, 9.484], [3.825, 1.424, 9.868], [5.634, 3.028, 12.528], [9.582, 4.357, 9.218], [0.354, 4.46, 6.986], [0.06, 8.852, 11.521], [4.675, 0.869, 5.501], [4.265, 4.461, 6.67], [9.543, 0.761, 11.664], [3.661, 10.243, 6.106], [2.548, 5.772, 9.374], [8.454, 5.859, 7.393], [0.05, 6.478, 10.27], [5.608, 1.663, 7.838], [0.628, 4.08, 11.612], [6.298, 7.531, 7.09], [8.394, 9.788, 13.547], [6.239, 1.956, 22.327], [10.283, 0.415, 16.643], [4.801, 1.955, 20.801], [5.897, 2.2, 16.803], [10.056, 5.45, 20.797], [5.913, 10.704, 20.514], [8.684, 5.449, 22.265], [3.387, 7.21, 20.322], [10.051, 1.954, 20.798], [7.549, 1.374, 17.326], [4.798, 8.956, 20.807], [3.385, 10.708, 20.318], [7.386, 10.703, 21.899], [8.645, 3.694, 20.314], [7.315, 5.218, 15.732], [7.389, 7.202, 21.899], [7.39, 3.699, 21.897], [5.397, 1.257, 14.56], [4.677, 0.325, 16.727], [3.428, 8.96, 22.279], [8.659, 7.332, 18.004], [6.835, 6.744, 17.219], [8.639, 7.204, 20.314], [3.275, 10.736, 18.22], [8.816, 10.579, 18.152], [0.987, 8.955, 22.326], [9.672, 5.404, 18.667], [2.136, 7.204, 21.903], [8.801, 3.541, 18.235], [5.922, 3.703, 20.506], [2.21, 1.973, 17.758], [0.878, 8.266, 14.644], [0.5, 5.298, 16.677], [0.673, 3.702, 20.506], [6.245, 5.45, 22.327], [0.994, 1.936, 16.012], [8.968, 4.974, 11.798], [4.395, 3.747, 16.371], [2.138, 3.702, 21.9], [1.886, 5.222, 18.27], [0.492, 5.537, 14.468], [0.665, 7.204, 20.513], [6.487, 9.097, 15.42], [0.663, 10.705, 20.512], [2.881, 7.138, 18.233], [2.134, 10.706, 21.903], [8.68, 8.954, 22.269], [9.267, 7.205, 13.408], [5.723, 8.43, 17.126], [3.429, 1.955, 22.275], [3.394, 3.701, 20.318], [3.336, 3.857, 18.227], [5.914, 7.205, 20.515], [0.992, 5.452, 22.326], [10.05, 8.955, 20.799], [4.805, 5.452, 20.802], [1.039, 7.172, 17.098], [7.399, 9.04, 18.23], [9.954, 8.898, 18.618], [8.636, 10.705, 20.312], [4.387, 5.484, 18.714], [9.108, 8.499, 16.207], [6.24, 8.954, 22.329], [2.084, 9.174, 18.095], [7.03, 3.926, 17.442], [0.987, 1.958, 22.328], [4.571, 9.042, 18.727], [0.758, 9.087, 16.438], [6.508, 3.364, 15.068], [3.433, 5.453, 22.271], [8.679, 1.949, 22.272], [7.986, 8.433, 14.698], [9.7, 1.847, 18.801], [7.999, 5.928, 12.97], [4.737, 2.131, 18.593], [3.819, 0.61, 15.192], [4.027, 7.409, 16.707], [9.044, 5.872, 16.424], [7.066, 6.717, 14.422], [7.863, 1.866, 13.432], [10.207, 4.086, 13.322], [2.24, 10.441, 15.748]]}, "run_times": ["melt and quench of 2 cells with the learned potential PET-MAD, 64 runs (155 atoms): 1,878 to 4,129 s each on 4 vCPUs (AMD EPYC, Intel Xeon).", "r²SCAN relaxation, 128 runs (155 atoms): 105 to 705 s each on 16 vCPUs (AMD EPYC, Intel Xeon).", "HSE06 single point, 4 runs (155 atoms): 358 to 824 s each on 16 vCPUs (AMD EPYC, Intel Xeon)."]}